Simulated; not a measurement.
{"property": "XPS core-level shifts at a defect", "host": "cubic BN", "formula": "BN", "space_group": "F-43m", "defect": "Be on a site of B next to an interstitial H", "symbol": "Be_B–H_i(0)", "charge": 0, "series": ["Core-level shifts of Be in cubic BN", "Core-level shifts of the host's atoms around a guest on a site of B next to an interstitial H in cubic BN"], "method": "Every value is calculated by DFT, and not measured, in the plane-wave PAW program VASP 6.6.1. The cell has 216 sites, on a lattice from r²SCAN in our DFT code, with one mean-value k-point, a cutoff of 410 eV and the PAW files B_GW, Be_GW, H and N. The start is the lowest state of this charge in an earlier search of many sites, shapes and spins, in r²SCAN and HSE06. Its relaxation is in the meta-GGA r²SCAN, as a closed shell. That state's bonds, charges and core levels are used to choose at most three atoms, within 5.5 Å of the defect. On that structure, r²SCAN, the screened hybrid HSE06 and the GGA PBEsol give each one's binding energy as the difference of two total energies (ΔSCF), without and with a whole core hole. Its electron leaves the cell, the valence electrons relax, and the atoms and the other core electrons are held. The hole has no spin, and there is no spin–orbit coupling. Such an energy holds a constant of the PAW file, so only its shift is given, from a reference in the same supercell. Our own code aligns each cell with the perfect one by its far atoms' core levels, and takes out the potential of a charged defect's images, as Kumagai and Oba's point charges (Phys. Rev. B 89, 195205) in the crystal's calculated static permittivity. Bader charges are from critic2, with the smooth valence density summed in the whole density's basins, so they can differ from all-electron ones. The warm-ups start from neutral atoms' density, which in a charged cell draws a harmless warning from VASP's mixer (BRMIX).", "definitions": "A positive shift is to a higher binding energy. It's that between two peaks of one sample, with one Fermi level, in the limit of few defects. A defect that moves the Fermi level also moves all the peaks together, which isn't counted. A charged defect's own potential is counted, with no screening by free carriers or by a nearby defect of the other sign. The initial-state part is from the Kohn–Sham core level in the ground state, and the screening part is the rest, which is negative where the electrons screen the hole better than at the reference. The final state is the one that an SCF with a closed shell reached, and there are no satellites, widths or intensities. Few atoms lie beside a dilute defect, so a shift doesn't show that its peak could be seen. A small v is a vacancy.", "lab_check": "This method missed its lab check, whose mark was a mean miss of 25%. On 36 shifts of a host's atom with one or two known bonds changed, r²SCAN's mean miss was 0.63 eV, or 56% of the measured shifts' mean size (59% in HSE06 and 52% in PBEsol). Of the 34 that were measured at 0.3 eV or more, it gave 33 the right sign and 1 almost no shift, but it gave the smaller shift of Si–H in silicon the wrong sign. All are lines of O, C, Si, Ge or As, so no metal's line was checked, and none was measured at a lone defect in a bulk crystal. They are of the same bond at a surface, at an interface or in a film, where its strain, screening and charge differ. Our shift was too large in 13 of the 14 where our defect was charged (mostly O–H), and too small in 15 of the 22 where it was neutral. On 6 shifts between two forms of a guest, mostly in heavily doped or implanted samples, r²SCAN's mean miss was 2.55 eV (89%), with every sign right. Most of that miss is from two shifts in SiO₂ between forms of opposite charge, which it made about 2.5 times too large.", "known_error": "In our tests in r²SCAN, a cell about twice as large moved 35 shifts at 16 charged defects by a mean 0.02 eV (1.5% of their mean size) and at most 0.08, and 12 shifts at 6 neutral ones by a mean 0.04 eV (6%) and at most 0.15, at a deep defect in silicon. A cutoff of 600 eV with harder PAW files for the light elements moved 20 shifts by a mean 0.01 eV (0.7%). Like atoms' core levels in the perfect cells differ by up to 0.04 eV, and mostly by under 0.01, so a shift of under 0.1 eV means little. Searching 61 defects again, with three times the random moves, found a lower state at 7 of their 183 stable charges (4%).", "notes": ["H has no core level.", "For Be 1s, r²SCAN's initial-state shifts are rough, and so are its screening parts. The whole shifts aren't affected."], "lines": [{"line": "Be 1s", "atom": "Be1", "which": "the defect's own Be", "neighbours_in_r²SCAN": "1 H at 1.40 Å and 3 N at 1.56 to 1.63 Å", "Bader_charge_in_r²SCAN_e": 1.66, "against": "the line of Be_B(-1) in the same crystal", "shift_eV": {"r²SCAN": 2.02, "HSE06": 2.06, "PBEsol": 2.0}, "agreement_between_methods": "The three methods agree on the sign. They span 0.06 eV, or 3% of their mean size.", "parts_in_r²SCAN_eV": {"initial_state": 2.0, "screening": 0.02}, "alignment_and_images_included_in_r²SCAN_eV": 0.54, "reference_sites_in_r²SCAN": [{"neighbours": "4 N at 1.65 Å", "Bader_charge_e": 1.66}]}, {"line": "N 1s", "atom": "N3", "which": "an N that is bonded to H, and is on or near a site of its own, 1.0 Å from the nearest part of the defect", "neighbours_in_r²SCAN": "1 H at 1.02 Å and 3 B at 1.56 to 1.57 Å", "Bader_charge_in_r²SCAN_e": -1.9, "against": "the line of N in the perfect crystal", "shift_eV": {"r²SCAN": 0.78, "HSE06": 0.76, "PBEsol": 0.69}, "agreement_between_methods": "The three methods agree on the sign. They span 0.09 eV, or 12% of their mean size.", "parts_in_r²SCAN_eV": {"initial_state": 0.74, "screening": 0.04}, "alignment_and_images_included_in_r²SCAN_eV": 0.01, "reference_sites_in_r²SCAN": [{"neighbours": "4 B at 1.56 Å", "Bader_charge_e": -2.19}]}, {"line": "N 1s", "atom": "N4", "which": "of the N at and around the defect, the one with the largest initial-state shift, which is on or near a site of its own, 1.6 Å from the nearest part of the defect", "neighbours_in_r²SCAN": "3 B at 1.53 to 1.54 Å and 1 Be at 1.56 Å", "Bader_charge_in_r²SCAN_e": -2.26, "against": "the line of N in the perfect crystal", "shift_eV": {"r²SCAN": -0.7, "HSE06": -0.72, "PBEsol": -0.7}, "agreement_between_methods": "The three methods agree on the sign. They span 0.02 eV, or 3% of their mean size.", "parts_in_r²SCAN_eV": {"initial_state": -0.87, "screening": 0.17}, "alignment_and_images_included_in_r²SCAN_eV": 0.01, "reference_sites_in_r²SCAN": [{"neighbours": "4 B at 1.56 Å", "Bader_charge_e": -2.19}]}], "structure_in_r²SCAN": {"shape": "One Be lies 0.38 Å from a 4-fold site of B, with 1 H at 1.40 Å and 3 N at 1.56 to 1.63 Å. One H lies between the sites, with 1 N at 1.02 Å. Those two atoms are 1.40 Å apart.", "largest_force_eV_per_Å": 0.03, "triplet_above_the_closed_shell_at_this_structure_and_k_point_eV": 5.55, "nearest_and_most_shifted_atoms": {"columns": "atom, x, y and z (Å from the defect's middle), Bader charge (e), and initial-state shift (eV; B 1s, Be 1s and N 1s) from its own site in the perfect crystal, or for one of the defect's own atoms from its reference", "rows": ["Be1 0.625 0.220 -0.225 +1.66 +2.00", "H2 -0.625 -0.219 0.225 +0.35 –", "N3 -0.694 -0.944 0.940 -1.90 +0.74", "N4 1.323 -0.931 -1.011 -2.26 -0.87", "N5 1.322 1.006 0.926 -2.26 -0.86", "N6 -0.599 0.979 -0.983 -2.22 -0.44", "B7 -1.523 0.030 1.829 +2.20 +0.16", "B8 -1.522 -1.831 -0.034 +2.20 +0.16", "N9 -2.371 0.934 0.872 -2.19 +0.11", "N10 -2.371 -0.875 -0.938 -2.19 +0.11", "B11 -1.463 1.851 -0.047 +2.20 +0.01", "B12 -1.463 0.043 -1.855 +2.20 +0.00", "B13 2.180 0.015 -1.872 +2.19 -0.04", "B14 2.180 1.868 -0.019 +2.19 -0.04", "B15 0.339 1.857 -1.861 +2.19 +0.08", "B16 0.358 -1.772 1.768 +2.21 +0.37", "B17 2.167 -1.775 -0.060 +2.20 -0.13"]}, "references": {"Be_B(-1)": "One Be lies on a 4-fold site of B, with 4 N at 1.65 Å."}, "primitive_cell_Å": ["1.8049 -1.8049 0.0000", "-1.8049 0.0000 -1.8049", "1.8049 1.8049 0.0000"], "supercell_matrix": [[-3, 0, 3], [-3, 0, -3], [-3, -6, -3]], "nearest_image_Å": 10.8}, "run_times": ["r²SCAN relaxation in VASP, with core levels and a triplet's single point, 2 runs (216 to 217 atoms): 224 to 254 s each on 16 vCPUs (AMD EPYC, Intel Xeon).", "r²SCAN relaxation of the perfect cell in VASP, with core levels (216 atoms): 154 s on 16 vCPUs (AMD EPYC).", "r²SCAN single point in VASP, and its Bader charges in critic2, 3 runs (216 to 217 atoms): 104 to 168 s each on 16 vCPUs (AMD EPYC).", "r²SCAN single points without a core hole and with each, in VASP, from a semilocal warm-up, 3 runs (216 to 217 atoms): 347 to 493 s each on 16 vCPUs (AMD EPYC, Intel Xeon).", "HSE06 single point without a core hole, in VASP, from a semilocal warm-up, 3 runs (216 to 217 atoms): 357 to 1,222 s each on 16 vCPUs (AMD EPYC, Intel Xeon).", "HSE06 single point with a core hole, in VASP, from a semilocal warm-up, 5 runs (216 to 217 atoms): 319 to 564 s each on 16 vCPUs (AMD EPYC, Intel Xeon).", "PBEsol single points without a core hole and with each, in VASP, from a semilocal warm-up, 3 runs (216 to 217 atoms): 101 to 163 s each on 16 vCPUs (AMD EPYC, Intel Xeon).", "PBEsol single point without a core hole, in VASP, from a semilocal warm-up (216 atoms): 150 s on 16 vCPUs (AMD EPYC)."]}